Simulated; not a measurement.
{"formula": "Fe5Sb(PO4)6", "space_group": "P1", "property": "orbital make-up of the electronic states", "method": {"name": "r²SCAN+U (U = 2.5 eV on Fe), with Löwdin's projections of the states", "program": "our DFT code", "known_error": "In our tests on eleven compounds of Cr to Ni, VASP's U, which acts on other orbitals than our DFT code's, gave the d states 1 to 9 points more of the valence edge, in one made the lowest empty state another band's, and moved the d states' centre up by up to 0.4 eV and the anion's p down by up to 0.6 in the five where those were compared, while another choice of orbitals often changes a share by 10 to 60% of itself."}, "notes": ["Our DFT code projects the states on free atoms' orbitals, made orthogonal by Löwdin's method, and our own script averages over energy, so counts and shares are approximate.", "A shell's centre is the mean energy of the middle 80% of its filled states, over all its element's atoms, and its marks are the means around their 10% and 90% points. Its count includes its share of the bonds, so a formally empty shell has one too.", "Energies are from the valence-band top, and states are counted down to −12 eV, or −17 for Sb 5s. A shell may have gaps between its marks, so its centre is a mean and needn't be a level. Weight in a distant band can pull a mark far out, and the centre too.", "The U lowers the filled states of the shell that it acts on and raises the empty ones, so these figures depend on its size.", "The shares of the highest filled and the lowest empty state are means over any states that are degenerate with them. Those within 0.3 eV can differ, since a flatter band nearby can outweigh that state.", "The rest of the states lies in shells that aren't named, such as most elements' outer s, or in no orbital, as between the atoms. Most metals' empty p shells aren't projected on, so their neighbours' counts and shares take in part of that weight.", "These states are calculated without spin–orbit coupling, which would split Sb 5p.", "The remaining notes are on the crystal's structure and ground state.", "In our tests on oxides, the gap in r²SCAN with a U missed measured ones by 0.5 eV on average, and was about as often too wide as too narrow.", "r²SCAN+U can choose the wrong magnetic order, or give one to a crystal that really has none.", "With a U, an order of the d orbitals can distort a crystal far more than it really does."], "caution": "Some of these results are doubtful; see the notes after them.", "values": {"filled_shells": {"Fe 3d": {"electrons_per_atom": 5.8, "centre_eV": -5.41, "lower_mark_eV": -8.4, "upper_mark_eV": -1.5}, "Sb 5s": {"electrons_per_atom": 0.7, "centre_eV": -11.65, "lower_mark_eV": -12.5, "upper_mark_eV": -5.8}, "Sb 5p": {"electrons_per_atom": 1.1, "centre_eV": -8.39, "lower_mark_eV": -10.5, "upper_mark_eV": -4.5}, "P 3p": {"electrons_per_atom": 1.0, "centre_eV": -6.41, "lower_mark_eV": -8.6, "upper_mark_eV": -3.5}, "O 2p": {"electrons_per_atom": 5.1, "centre_eV": -4.23, "lower_mark_eV": -8.2, "upper_mark_eV": -1.8}}, "shares_within_0.3_eV_of_the_valence_band_top_percent": {"Fe 3d": 93, "O 2p": 5, "the rest": 2}, "shares_within_0.3_eV_of_the_conduction_band_bottom_percent": {"Fe 3d": 90, "O 2p": 8, "P 3p": 1, "the rest": 2}, "shares_of_the_highest_filled_state_percent": {"Fe 3d": 93, "O 2p": 5, "the rest": 2}, "shares_of_the_lowest_empty_state_percent": {"Fe 3d": 89, "O 2p": 7, "P 3p": 1, "Sb 5s": 1, "the rest": 2}, "other_spins_edge_below_the_valence_band_top_eV": 1.18, "other_spins_edge_above_the_conduction_band_bottom_eV": 0.08, "top_and_bottom_have_opposite_spins": true}, "structure": {"cell": {"a": 8.472, "b": 8.536, "c": 8.541, "alpha": 60.42, "beta": 60.64, "gamma": 60.67}, "sites": [["Fe", "1a", 0, 0, 0], ["Fe", "1a", 0.1367, 0.1405, 0.1401], ["Fe", "1a", 0.3498, 0.3496, 0.3489], ["Fe", "1a", 0.4931, 0.4942, 0.4945], ["Fe", "1a", 0.6364, 0.6383, 0.6382], ["Sb", "1a", 0.8504, 0.8522, 0.8512], ["P", "1a", 0.0397, 0.4499, 0.7401], ["P", "1a", 0.2459, 0.9501, 0.5348], ["P", "1a", 0.4471, 0.7398, 0.0396], ["P", "1a", 0.5342, 0.2464, 0.95], ["P", "1a", 0.739, 0.0407, 0.4484], ["P", "1a", 0.9474, 0.5348, 0.2467], ["O", "1a", 0.0001, 0.6116, 0.8055], ["O", "1a", 0.0463, 0.2609, 0.9072], ["O", "1a", 0.0787, 0.9333, 0.7373], ["O", "1a", 0.1059, 0.5042, 0.3032], ["O", "1a", 0.1739, 0.9913, 0.3839], ["O", "1a", 0.2374, 0.437, 0.5855], ["O", "1a", 0.2551, 0.9046, 0.0493], ["O", "1a", 0.301, 0.1088, 0.5045], ["O", "1a", 0.3834, 0.1735, 0.9903], ["O", "1a", 0.4004, 0.7533, 0.5584], ["O", "1a", 0.436, 0.5828, 0.2342], ["O", "1a", 0.4969, 0.6745, 0.8821], ["O", "1a", 0.5038, 0.3001, 0.1089], ["O", "1a", 0.5547, 0.4031, 0.7547], ["O", "1a", 0.5831, 0.2362, 0.4343], ["O", "1a", 0.6072, 0.8083, 0.0023], ["O", "1a", 0.6737, 0.8828, 0.4964], ["O", "1a", 0.7382, 0.0797, 0.9329], ["O", "1a", 0.7492, 0.556, 0.4013], ["O", "1a", 0.8039, 0.0033, 0.6104], ["O", "1a", 0.8839, 0.4978, 0.6709], ["O", "1a", 0.905, 0.0515, 0.2585], ["O", "1a", 0.932, 0.7369, 0.0792], ["O", "1a", 0.9887, 0.3847, 0.1748]], "relaxed_in": "r²SCAN+U (U = 2.5 eV on Fe)", "starting_structure": "a calculated one from the Materials Project"}, "ground_state": {"method": "r²SCAN+U", "program": "our DFT code", "energy_above_hull_meV_per_atom": 23, "magnetic_order": "ferrimagnetic", "kind_of_order_is_decided_in_this_method": false}, "notes_on_the_results": {"notes": ["What a shell has below the lowest energy that is counted, as in the 2s bands of N, O and F, is left out, so its count can be short. That limit may run through a band here, so the marks and centres of Sb 5p may depend on it.", "The remaining notes are on the crystal's structure and ground state.", "The crystal's structure is within 0.1 Å of space group R3.", "The crystal's relaxation began in space group R3 with 36 atoms in the primitive cell, and didn't keep that symmetry.", "The magnetic order is undecided, since the lowest states are too close to rank with confidence.", "The electrons with a U may settle in several states, and this is the lowest that a search found in this cell."]}, "run_times": {"this_property": ["Our DFT code, r²SCAN+U single point with density of states (36 atoms, 4×4×4 k-mesh, 8×8×8 k-mesh for the density of states, spin-polarised): 14 min on 16 vCPUs (AMD EPYC)."]}}